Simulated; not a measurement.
{"formula": "Na3AuGe4", "space_group": "Pmmn", "property": "Mössbauer parameters", "of": {"nucleus": "197Au"}, "method": {"name": "r²SCAN", "program": "dft", "known_error": "Those of linear gold(I) were 11 to 38% too small, and those of square-planar gold(III) up to 1.9 mm/s off, most of all where the measured one is near zero."}, "notes": ["Spin–orbit coupling is left out, which can move the gradients at and beside Au. In our tests it moved some heavy elements' by next to nothing, and Bi's in Bi₂Se₃ by over half.", "The line was fitted to shifts from −1.47 to +2.45 mm/s, so one outside that range may be further off."], "values": {"sites": {"Au": {"isomer_shift_mm_per_s": null, "quadrupole_splitting_mm_per_s": -4.0, "Vzz_1e21_V_per_m2": -35.4, "asymmetry": 0.64, "Vzz_axis": "along c"}}}, "structure": {"origin_choice": 2, "cell": {"a": 5.695, "b": 11.044, "c": 6.003}, "sites": [["Na", "2a", 0.25, 0.25, 0.0487], ["Na", "4e", 0.25, 0.0007, 0.6798], ["Au", "2b", 0.25, 0.75, 0.8168], ["Ge", "4e", 0.25, 0.6273, 0.188], ["Ge", "4f", 0.489, 0.25, 0.5417]], "relaxed_in": "r²SCAN", "starting_structure": "a calculated one from the Alexandria database"}, "ground_state": {"method": "r²SCAN", "program": "dft", "energy_above_hull_meV_per_atom": 19, "magnetic_order": "none"}, "notes_on_the_results": {"notes": ["The parameters are for atoms at rest. Velocities are for the γ ray of 77.3 keV. The splitting has the sign of eQVzz, for the ground level's tabulated quadrupole moment Q of +547 mb (Stone, IAEA, INDC(NDS)-0833, 2021).", "At Au the isomer shift comes out as +3.74 mm/s.", "By Löwdin's projections in the DFT code, Au's d orbitals hold 9.68 electrons, and dxy + dx²−y² − (dxz + dyz)/2 − dz² is +0.13, with z along the axis of Vzz. These counts move charge from anions to cations, so they compare only between sites with like neighbours, and to about 0.03 electron. A positive imbalance makes Vzz more positive, but uneven p orbitals, which aren't counted, often outweigh it.", "The isomer shift is against a source in Pt, from the density at the nucleus by a straight line that is fitted to the measured shifts of 12 sites. It misses those by nearly a fifth of their range, so the shift isn't given as a value.", "The remaining notes are on the crystal's structure and ground state.", "Another structure of this formula, one built by analogy with a form of K₃AuGe₄, in space group Pmmn too, with much the same sites but 3% larger in volume, lies 5 meV per atom below the crystal."]}, "run_times": {"this_property": ["r²SCAN single point with electric field gradients (16 atoms, 540 k-points): 83 s on 4 vCPUs (Intel Xeon).", "r²SCAN single point with electric field gradients on a coarser k-mesh as a check (16 atoms, 252 k-points): 24 s on 4 vCPUs (AMD EPYC).", "r²SCAN single point (16 atoms, 252 k-points): 13 s on 16 vCPUs (AMD EPYC).", "Together these used 11 vCPU-minutes."]}}